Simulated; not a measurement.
{"formula": "PrFe4P12", "space_group": "Im-3", "property": "the elastic constants, and the bulk, shear and Young's moduli", "method": {"name": "small strains, starting from the crystal as relaxed in PBEsol", "program": "our DFT code", "run_in": "PBEsol", "as_run": ["Our DFT code strained the relaxed crystal, in PBEsol."], "in_general": "The cell is strained slightly along each independent direction, its atoms are relaxed, and the elastic constants are read from the stresses, in the ground state's own method and magnetic order. The moduli are Hill's means for a dense polycrystal at 0 K. They say how a perfect crystal gives at first, and nothing of when it yields or breaks. Our DFT code, VASP or ABINIT gives the forces and stresses, and our own scripts fit the constants to them. Outside our DFT code they also relax the atoms, and they correct VASP's stress for its cutoff.", "caveats": ["Our PAW files hold the 4f electrons of Pr in the core, as those of a trivalent ion, so its 4f moments and levels are left out unless a method treats that shell by name."]}, "notes": ["Our DFT code strained the relaxed crystal, in PBEsol."], "values": {"bulk_modulus_in_GPa": 174, "shear_modulus_in_GPa": 126, "Young's_modulus_in_GPa": 304}, "structure": {"cell": {"a": 7.737}, "sites": [["Pr", "2a", 0, 0, 0], ["Fe", "8c", 0.25, 0.25, 0.25], ["P", "24g", 0, 0.1532, 0.3528]], "relaxed_in": "PBEsol", "starting_structure": "a measured one from the Crystallography Open Database"}, "notes_on_the_results": {"notes": ["Elastic constants in GPa (atoms relaxed under strains of about 2%): C₁₁ = 355, C₁₂ = 83.9, C₄₄ = 120.", "A polycrystal, by Hill's mean: bulk modulus 174 GPa, shear modulus 126 GPa, Young's modulus 304 GPa, Poisson's ratio 0.21."]}, "run_times": {"this_calculation": ["Our DFT code, PBEsol relaxation in a fixed cell for the elastic constants, 2 runs (17 atoms, 10×10×10 k-mesh, 5 steps): 2.2 to 3.0 min each on 16 vCPUs (Intel Xeon)."]}}